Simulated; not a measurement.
{"formula": "Ba2Cu5Si4", "space_group": "C2/m", "property": "Bader charges", "method": {"name": "r²SCAN, with Bader's analysis of the density", "program": "our DFT code", "known_error": "In our tests on over 100 crystals, our DFT code's and VASP's mean charges of an element differed by 0.01 e in the median, and by about 0.3 e at most, in perchlorates, where our DFT code's match a calculation with all the electrons."}, "notes": ["Sites are numbered by element in the order of the structure's list, and are given only where an element's atoms differ by 0.05 e or more.", "A Bader charge is not an oxidation state: in a salt it's usually smaller, and in an alloy it also counts how the atoms share the space.", "Our own script averages the atoms' charges, and gives any maximum of the density on a bond between two like atoms of a non-metal or metalloid to those atoms.", "Electrons between the atoms, as in an electride, count as an atom's unless the density has a maximum there."], "values": {"mean_charges_e": {"Ba": 1.24, "Cu": -0.29, "Si": -0.26}, "charges_of_unlike_sites_e": {"Cu1": -0.35, "Cu2": -0.28, "Si1": -0.34, "Si2": -0.18}, "mean_basin_volumes_Å3": {"Ba": 27.3, "Cu": 16.7, "Si": 19.5}}, "structure": {"cell": {"a": 9.826, "b": 6.744, "c": 7.791, "beta": 123.18}, "sites": [["Ba", "4i", 0.4344, 0, 0.169], ["Cu", "2a", 0, 0, 0], ["Cu", "8j", 0.1567, 0.1927, 0.5631], ["Si", "4i", 0.0643, 0, 0.7344], ["Si", "4i", 0.2105, 0, 0.3443]], "relaxed_in": "r²SCAN", "starting_structure": "a calculated one from the Alexandria database"}, "ground_state": {"method": "r²SCAN", "program": "our DFT code", "energy_above_hull_meV_per_atom": 56, "magnetic_order": "none"}, "run_times": {"this_property": ["Our DFT code, r²SCAN single point with Bader charges (11 atoms, 400 k-points): 22 s on 16 vCPUs (AMD EPYC)."]}}